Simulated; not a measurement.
{"formula": "GeS2", "space_group": "Fdd2", "property": "orbital make-up of the electronic states", "method": {"name": "r²SCAN+rVV10, with Löwdin's projections of the states", "program": "our DFT code", "known_error": "In our tests on 61 crystals, our DFT code and VASP agreed within 0.05 eV on a centre and 1 point on a share nine times in ten, but another choice of orbitals often changes a share by 10 to 60% of itself, and typically moves a centre by 0.1 eV, or by 0.3 for an early metal's d and 0.7 for a metal's p."}, "notes": ["Our DFT code projects the states on free atoms' orbitals, made orthogonal by Löwdin's method, and our own script averages over energy, so counts and shares are approximate.", "A shell's centre is the mean energy of the middle 80% of its filled states, over all its element's atoms, and its marks are the means around their 10% and 90% points. Its count includes its share of the bonds, so a formally empty shell has one too.", "Energies are from the valence-band top, and states are counted down to −17 eV. A shell may have gaps between its marks, so its centre is a mean and needn't be a level. Weight in a distant band can pull a mark far out, and the centre too.", "The shares of the highest filled and the lowest empty state are means over any states that are degenerate with them. Those within 0.3 eV can differ, since a flatter band nearby can outweigh that state.", "The rest of the states lies in shells that aren't named, such as most elements' outer s, or in no orbital, as between the atoms.", "The remaining notes are on the crystal's structure and ground state.", "The gap in r²SCAN+rVV10 is typically 20 to 30% too narrow, by our tests."], "values": {"filled_shells": {"Ge 4s": {"electrons_per_atom": 1.2, "centre_eV": -9.74, "lower_mark_eV": -14.4, "upper_mark_eV": -5.7}, "Ge 4p": {"electrons_per_atom": 2.2, "centre_eV": null, "lower_mark_eV": null, "upper_mark_eV": -2.1}, "S 3p": {"electrons_per_atom": 4.5, "centre_eV": -2.09, "lower_mark_eV": -5.8, "upper_mark_eV": -0.3}}, "shares_within_0.3_eV_of_the_valence_band_top_percent": {"S 3p": 97, "Ge 4p": 1, "the rest": 2}, "shares_within_0.3_eV_of_the_conduction_band_bottom_percent": {"S 3p": 44, "Ge 4s": 31, "Ge 4p": 11, "the rest": 13}, "shares_of_the_highest_filled_state_percent": {"S 3p": 98, "Ge 4p": 1, "the rest": 1}, "shares_of_the_lowest_empty_state_percent": {"S 3p": 45, "Ge 4s": 33, "Ge 4p": 10, "the rest": 13}}, "structure": {"cell": {"a": 11.76, "b": 22.523, "c": 6.891}, "sites": [["Ge", "8a", 0, 0, 0], ["Ge", "16b", 0.1241, 0.1124, 0.2663], ["S", "16b", 0.0498, 0.4258, 0.3033], ["S", "16b", 0.0597, 0.3717, 0.8171], ["S", "16b", 0.0908, 0.2712, 0.4115]], "relaxed_in": "r²SCAN+rVV10", "starting_structure": "a calculated one from the Materials Project"}, "ground_state": {"method": "r²SCAN+rVV10", "program": "our DFT code", "energy_above_hull_meV_per_atom": 7, "magnetic_order": "none"}, "notes_on_the_results": {"notes": ["Part of Ge 4p lies far down, among the s bands, which pull its lower mark down to −12.8 eV, and can pull its centre too, which comes out at −5.95 eV, so neither is given as a value.", "The remaining notes are on the crystal's structure and ground state.", "The crystal lies 7 meV per atom above another structure of this formula, a measured one (COD 1528803) in space group I-42d."]}, "run_times": {"this_property": ["Our DFT code, r²SCAN+rVV10 single point with density of states (18 atoms, 5×5×5 k-mesh, 10×10×10 k-mesh for the density of states): 1.7 min on 16 vCPUs (AMD EPYC)."]}}